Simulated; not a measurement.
{"formula": "InAs", "space_group": "F-43m", "property": "a dopant's or impurity's charge states, levels and formation energy", "of": {"defect": "interstitial Zn"}, "series": ["Guests between the atoms in InAs (F-43m)", "Zn between the atoms in different crystals"], "results": {"r²SCAN+rVV10": {"method": {"name": "r²SCAN+rVV10 supercell at one k-point, searched from several starting structures in PBEsol, corrected for its size, and set against HSE06's band edges, with the energies of the states that are stable or nearly so from a larger supercell of 128 atoms at four k-points", "program": "VASP 6.6.1 for the supercells and the alignment of the band edges, and our DFT code for the host's permittivities, gap in HSE06 and competing phases, with our own scripts for the search, the relaxations and the size correction", "known_error": "As it's run here, against 10 measured levels of interstitials (all in Si or Ge), this method was 0.08 eV off on average, or 7% of the gap (18% at worst), where guessing mid-gap is 27% off. Any that it didn't find in the gap (2) count as at its edge. That passed our mark. For impurities of all sorts it missed our pass mark in Ge, since it lacked over a fifth of the levels and it often mistook the change from one guest to another: 29 levels were 24% of the gap off on average, and mostly too high. The tests of the method as it's run here weren't blind: the calculation, and our rules for which values count, were refined after results on those cases had been seen, though nothing was fitted to them. Formation energies were checked only for 8 interstitial 3d metals in Si, and were 0.43 eV (16%) from measured ones on average, and mostly too low.", "formation_energies": "They are VASP's, all lowered by 0.06 eV, which is our DFT code's difference from it on single points at a charge of +2, each with its own elements. That is because VASP's PAW files here are lighter."}, "values": {"host_band_gap_in_HSE06_eV": 0.43, "stable_charges": [2, 1, 0], "transition_levels": [{"charges": "+2/+1", "rests_on": "a hydrogen-like model with r²SCAN's band mass", "above_valence_band_eV": 0.41, "below_conduction_band_eV": 0.01, "kind": "shallow donor"}, {"charges": "+1/0", "rests_on": "a hydrogen-like model with r²SCAN's band mass", "above_valence_band_eV": 0.42, "below_conduction_band_eV": 0.0, "kind": "shallow donor"}], "formation_energy_with_fermi_level_at_valence_band_top_eV": {"+2": 0.29, "+1": 0.71, "0": 1.13}, "formation_energy_with_fermi_level_in_mid_gap_eV": 0.72, "growth_for_these_energies": {"favours_the_defect": "most", "chemical_potentials_from_elements_at_0_K_eV": {"Zn": 0.0}, "in_equilibrium_with": ["elemental Zn"]}}, "bader_charges": {"method": "Bader's partition of r²SCAN+rVV10's density in our DFT code, on VASP's structures and spins, in units of e. They are usually much smaller than formal charges.", "by_the_cell's_charge": {"+2": {"guest": 0.63, "nearest_neighbours": [{"element": "In", "count": 2, "mean_charge": 0.85, "in_the_perfect_crystal": 0.84}, {"element": "As", "count": 4, "mean_charge": -0.9, "in_the_perfect_crystal": -0.84}]}}}, "second_code": {"method": "Our DFT code repeated the stable states in r²SCAN+rVV10 as single points on VASP's structures and spins, with its own PAW files and its own energies of the elements. It then searched each for a lower electronic state, with the spin free and the atoms held. The structures, the band edges, any change in a larger supercell and any hydrogen-like estimate are taken from the first calculation, so those aren't checked.", "formation_energy_from_the_elements_in_mid_gap": {"VASP_eV": 0.78, "dft_eV": 0.72, "difference_as_percent": -8.2}, "search_by_charge": {"+2": "It found no state more than 0.05 eV lower."}}}, "HSE06": {"method": {"name": "HSE06 supercell at one k-point, with the atoms relaxed from where r²SCAN+rVV10 left them after a search in PBEsol, and corrected for its size, with r²SCAN+rVV10's changes of energy in a larger supercell of 128 atoms at four k-points", "program": "Our DFT code, after the semilocal runs in VASP 6.6.1, with our own scripts for the search, the relaxations and the size correction", "known_error": "As it's run here, against 9 measured levels of interstitials (all in Si or Ge), this method was 0.13 eV off on average, or 12% of the gap (28% at worst), where guessing mid-gap is 26% off. Any that it didn't find in the gap (2) count as at its edge. That missed our pass mark, since it lacked over a fifth of the levels. It gave no value for 1 more. For impurities of all sorts it missed our pass mark in Ge, since it lacked over a fifth of the levels and it often mistook the change from one guest to another: 30 levels were 24% of the gap off on average, and mostly too high. The tests of the method as it's run here weren't blind: the calculation, and our rules for which values count, were refined after results on those cases had been seen, though nothing was fitted to them."}, "values": {"host_band_gap_eV": 0.43, "stable_charges": [2, 1, 0], "transition_levels": [{"charges": "+2/+1", "rests_on": "a hydrogen-like model with r²SCAN's band mass", "above_valence_band_eV": 0.42, "below_conduction_band_eV": 0.01, "kind": "shallow donor"}, {"charges": "+1/0", "rests_on": "a hydrogen-like model with r²SCAN's band mass", "above_valence_band_eV": 0.43, "below_conduction_band_eV": 0.0, "kind": "shallow donor"}]}}, "DD-RSH-CAM": {"method": {"name": "DD-RSH-CAM supercell at one k-point, with the atoms relaxed from where r²SCAN+rVV10 left them after a search in PBEsol, and corrected for its size, with r²SCAN+rVV10's changes of energy in a larger supercell of 128 atoms at four k-points", "program": "Our DFT code, after the semilocal runs in VASP 6.6.1, with our own scripts for the search, the relaxations and the size correction", "known_error": "As it's run here, against 9 measured levels of interstitials (all in Si or Ge), this method was 0.23 eV off on average, or 20% of the gap (54% at worst), and mostly too high, where guessing mid-gap is 26% off. Any that it didn't find in the gap (2) count as at its edge. That missed our pass mark, since it lacked over a fifth of the levels. It gave no value for 1 more. For impurities of all sorts it missed our pass mark in Ge, since it lacked over a fifth of the levels and it often mistook the change from one guest to another: 30 levels were 23% of the gap off on average, and mostly too high. The tests of the method as it's run here weren't blind: the calculation, and our rules for which values count, were refined after results on those cases had been seen, though nothing was fitted to them."}, "values": {"host_band_gap_eV": 0.53, "stable_charges": [2, 1, 0], "transition_levels": [{"charges": "+2/+1", "rests_on": "a hydrogen-like model with r²SCAN's band mass", "above_valence_band_eV": 0.52, "below_conduction_band_eV": 0.01, "kind": "shallow donor"}, {"charges": "+1/0", "rests_on": "a hydrogen-like model with r²SCAN's band mass", "above_valence_band_eV": 0.53, "below_conduction_band_eV": 0.0, "kind": "shallow donor"}]}}}, "agreement": "The functionals r²SCAN+rVV10, HSE06 and DD-RSH-CAM agree that this defect can turn positive (a donor level), and that it is stable at a charge of +2, +1 and 0. A level counts here however deep it is, and needn't dope the crystal. Of the levels that can be compared, (+2/+1) differs most: r²SCAN+rVV10, HSE06 and DD-RSH-CAM make it shallow by the same hydrogen-like model, and differ by 3% of the gap. These results aren't independent: the hybrids start from r²SCAN+rVV10's structures and spins, or from each other's, and try no other charge, and r²SCAN+rVV10 takes HSE06's band edges.", "formation_energy_from_the_elements_in_mid_gap": {"about": "The guest comes from its element at 0 K, and any atom that it replaces returns to its own, so no compound limits their chemical potentials. The Fermi level is in the middle of HSE06's gap, and each method has its own lowest charge there. The elements have r²SCAN's structures and magnetic orders in each method, but for weak moments and moves worth under 0.05 eV, and any change that r²SCAN found in a larger supercell is added in each. Unless it's noted otherwise, the r²SCAN and rev-vdW-DF2 values are VASP's, shifted by our DFT code's difference from it on single points in r²SCAN. The HSE06 value comes from the same code and supercells as its levels, with no dispersion forces. The rev-vdW-DF2 value comes from single points in VASP on r²SCAN's structures and spins, at each charge within 0.5 eV of the lowest in r²SCAN. HSE06's and rev-vdW-DF2's formation energies haven't been checked against measurements.", "r²SCAN+rVV10": {"program": "VASP, shifted towards our DFT code", "charge": 2, "energy_eV": 0.72}, "HSE06": {"program": "our DFT code", "charge": 2, "energy_eV": 0.61, "by_charge_with_fermi_level_at_valence_band_top_eV": {"+2": 0.19}}, "rev-vdW-DF2": {"program": "VASP, shifted towards our DFT code", "charge": 2, "energy_eV": 0.7}, "agreement": {"on_the_sign": "they agree", "spread_eV": 0.11, "spread_as_percent_of_the_mean_size": 16}}, "explaining_quantities": {"about": "These are for the first supercell, and the charges that came out stable, except those whose energy is only an estimate. Each functional relaxes from the last one's structure, and stops once it's predicted to gain under 8 meV more (16 in r²SCAN, after its first step), so distances may be a few hundredths of an Å off its own minimum, or still the last one's. One k-point can split bonds that should be equal, by as much as 6% for a soft centre in a narrow gap, and so a splitting of that size doesn't show a real distortion. A guest's move off its site may be false too. Orbitals are Kohn–Sham ones at the supercell's one k-point, which misses the band edges, and count from that functional's own valence-band top with no correction for the cell's charge, so they aren't transition levels. The nearest atoms needn't all be bonded.", "host_band_edges_on_r²SCAN+rVV10's_structure_with_the_mean_potentials_aligned": {"r²SCAN+rVV10": {"valence_band_top_eV": 0.0, "conduction_band_bottom_eV": 0.13}, "HSE06": {"valence_band_top_eV": -0.16, "conduction_band_bottom_eV": 0.26}}, "host_static_permittivity_in_HSE06_principal_values": [14.7, 14.7, 14.7], "r²SCAN+rVV10": {"moments_and_shares": "within VASP's atomic spheres", "by_charge": {"+2": {"no_atom_moved_in_this_functional": true, "nearest_atoms_Å": {"As": [2.58, 2.59, 2.61, 2.61], "In": [3.12, 3.15, 3.15, 3.16, 3.17, 3.19]}, "largest_move_of_a_host_atom_Å": 0.12, "the_cell's_moment_μB": 0, "highest_filled_orbital": {"eV": -0.15, "percent_on_the_guest": 0}, "lowest_empty_orbital": {"eV": 0.84, "percent_on_the_guest": 24}}}}, "HSE06": {"moments_and_shares": "Hirshfeld's and Voronoi's, in our DFT code", "by_charge": {"+2": {"no_atom_moved_in_this_functional": true, "nearest_atoms_Å": {"As": [2.58, 2.59, 2.61, 2.61], "In": [3.12, 3.15, 3.15, 3.16, 3.17, 3.19]}, "largest_move_of_a_host_atom_Å": 0.12, "the_cell's_moment_μB": 0, "highest_filled_orbital": {"eV": -0.21, "percent_on_the_guest": 0}, "lowest_empty_orbital": {"eV": 1.25, "percent_on_the_guest": 20}}}}, "DD-RSH-CAM": {"moments_and_shares": "Hirshfeld's and Voronoi's, in our DFT code", "by_charge": {"+2": {"nearest_atoms_Å": {"As": [2.6, 2.6, 2.62, 2.62], "In": [3.13, 3.16, 3.16, 3.17, 3.17, 3.19]}, "largest_move_of_a_host_atom_Å": 0.13, "the_cell's_moment_μB": 0, "highest_filled_orbital": {"eV": -0.2, "percent_on_the_guest": 0}, "lowest_empty_orbital": {"eV": 1.34, "percent_on_the_guest": 20}}}}}, "structure": {"host": {"relaxed_in": "r²SCAN+rVV10", "relaxed_by": "our DFT code", "cell": {"a": 6.082}, "sites": [["In", "4a", 0, 0, 0], ["As", "4c", 0.25, 0.25, 0.25]], "starting_structure": "a measured one from the Crystallography Open Database"}, "defect_in_r²SCAN+rVV10": {"supercell_vectors_Å": [[9.123, 0.0, -9.123], [0.0, 9.123, -9.123], [9.123, 9.123, 0.0]], "the_16_nearest_atoms_from_the_guest_by_charge_Å": {"+2": [["As", -1.51, 1.46, 1.5], ["As", 1.51, 1.47, -1.51], ["As", 1.49, -1.54, 1.5], ["As", -1.5, -1.54, -1.49], ["In", 0.0, 3.12, 0.0], ["In", -0.01, -0.03, -3.15], ["In", 3.15, -0.03, 0.01], ["In", 0.0, -0.03, 3.16], ["In", -3.17, -0.03, 0.0], ["In", 0.0, -3.19, 0.01], ["As", 1.53, 4.54, 1.55], ["As", -1.55, 4.54, -1.54], ["As", -1.55, 1.51, -4.57], ["As", 4.57, 1.52, 1.55], ["As", 1.54, 1.51, 4.59], ["As", 4.57, -1.57, -1.54]]}}}, "notes": {"on all the methods": ["Charges from +2 to −2 were calculated, in a supercell of 54 atoms whose images lie 12.9 Å apart. There, at one mean-value k-point, away from Γ, VASP relaxed 42 defect structures with PBEsol, and then, with r²SCAN+rVV10, the best at each charge that the defect held. A relaxation stops, often at its first step in the second functional, once it is predicted to gain under 4 meV more in the first or 8 meV in the second (16 after its first step), and that gain is counted. One that runs out of steps may have up to 50 meV left. The size correction (after Kumagai and Oba) uses a static permittivity of 14.7, from our DFT code's perturbation theory with HSE06. Of the structures in PBEsol, 24 began from random places, at charges of +2 and +1. Where PBEsol left other forms near the best there, the lowest few were relaxed in r²SCAN+rVV10 too. Last, three in PBEsol began from the best structure of a nearby charge. That stage found no clearly lower state that is counted.", "Only its likeliest places and some random ones were calculated, so a lower one may have been missed.", "A guest that takes a host atom's site, and leaves that atom between the others, can count as this defect too, but the search often misses such forms. The values aren't compared with those of the two as separate defects, which may cost less.", "With so narrow a gap in r²SCAN the bands are far from parabolic, so the band mass is rough, and so is a shallow level's depth.", "Only the nearest neighbours are listed, so longer bonds may be left out.", "Every value leaves out spin–orbit coupling, which in r²SCAN+rVV10 narrows the host's gap by 0.11 eV (80%).", "The host was relaxed with its symmetry kept. On a coarser k-mesh that both codes took, VASP's gap with the supercell's PAW files differs from our DFT code's in HSE06 by −0.006 eV (−1.5%), and in DD-RSH-CAM by −0.042 eV (−7.8%). The conduction-band bottom is set by our DFT code's gap, so depths below it from VASP's cells would change by as much against VASP's own.", "DD-RSH-CAM's share of exact exchange comes from the electronic permittivity in HSE06, since r²SCAN nearly closes the gap, and wasn't made self-consistent. Fitted to the screening in the random-phase approximation on r²SCAN's bands, its inverse range is 1.17 Å⁻¹.", "Spin–orbit coupling closes the host's gap in r²SCAN, or nearly does, and may invert its bands, so that gap's change may understate how far the edges move.", "The search can still miss a lower structure. In 91 settled defects of a random sample, twelve further random starting structures at each charge that they held lowered the least energy at some Fermi level by over 0.1 eV in 11, in r²SCAN's first supercell. The median of those falls was 0.4 eV (17% of the gap), and the largest 1.9 eV. Counting unstable charges too, 27 of 424 states fell by over 0.1 eV. This record's values include no such further random structures.", "To scale any error here, 0.1 eV is 23% of this crystal's gap in HSE06. The tests and other runs of ours that the methods' notes cite mostly used earlier builds of the programs."], "on r²SCAN+rVV10": ["Aligned by the mean electrostatic potential, HSE06's valence-band top lies 0.16 eV below r²SCAN+rVV10's, and its conduction-band bottom 0.14 eV above r²SCAN+rVV10's, whose gap is 0.13 eV with the supercell's settings. Unless it is said below, a deep level stays put while those edges move, so its depth changes by that edge's shift.", "With r²SCAN+rVV10, VASP also relaxed the states that are stable or nearly so in a larger supercell, of 128 atoms whose images lie 17.2 Å apart, and corrected them likewise. That changed their energies by −0.03 eV at +2 and +0.02 eV at +1. In that cell they and the perfect crystal were last relaxed with four k-points in place of one, which by itself changed their energies by up to 0.01 eV. The results include those changes, while the structures are the first cell's. Any other charge takes the change of the nearest one that was repeated. Counting from the valence-band top, the first cell alone gave (+2/+1) shallow, about 0.012 eV from the conduction-band bottom by a hydrogen-like model; (+1/0) shallow, under 0.01 eV from the conduction-band bottom by a hydrogen-like model.", "The level (+2/+1) is shallow: no deeper state of its electron was found by a search that began in PBEsol, and a hydrogen-like model with a calculated band mass of 0.046 free-electron masses binds it by roughly 0.012 eV. The level (+1/0) is shallow: no deeper state of its electron was found by a search that began in PBEsol, and a hydrogen-like model with a calculated band mass of 0.046 free-electron masses binds it by under 0.01 eV.", "At a charge of +2, it has 4 As at 2.58 to 2.61 Å and 2 In at 3.12 to 3.15 Å.", "With the Fermi level at the valence-band top, the formation energy is 4.21 eV at a charge of −1 and 6.26 eV at −2. By these runs those charges are never stable, and in a larger cell the defect may not keep them.", "The chemical potentials rest on energies at 0 K in r²SCAN+rVV10, by our DFT code, of the elements, the host and any competing phases, each relaxed within its symmetry and searched for lower magnetic states in small cells. Those phases were picked from lists of known and predicted crystals by earlier calculations and learned potentials' estimates, so one may have been missed. Unmeasured cells that seem to be only the host with a little of the guest weren't counted."], "on HSE06": ["Our DFT code then relaxed the perfect cell and five of the defect's structures in HSE06, on the same lattice but without dispersion forces. The perfect cell's atoms hardly moved. The valence-band top is the perfect cell's highest level, moved by HSE06's step from its k-point to the true top, and the gap of 0.4 eV is HSE06's by our DFT code.", "At each structure's end our DFT code searched for a lower electronic state, with the net spin free. The atoms were held in that search, so it can miss a state that is lower only once they have moved. For the states that count it found none more than 0.03 eV lower.", "With r²SCAN+rVV10, VASP also relaxed the states that are stable or nearly so in a larger supercell, of 128 atoms whose images lie 17.2 Å apart, and corrected them likewise. That changed their energies by −0.03 eV at +2 and +0.02 eV at +1. In that cell they and the perfect crystal were last relaxed with four k-points in place of one, which by itself changed their energies by up to 0.01 eV. HSE06 wasn't run in that cell, and its energies at those charges are given the same changes. Any other charge takes the change of the nearest one that was repeated.", "As the Fermi level rises through the gap, the defect's charge goes from +2 to +1, then 0. (+2/+1) is shallow: no deeper state of its electron was found, and a hydrogen-like model with a calculated band mass of 0.046 free-electron masses binds it by roughly 0.012 eV. (+1/0) is shallow: no deeper state of its electron was found, and a hydrogen-like model with a calculated band mass of 0.046 free-electron masses binds it by under 0.01 eV. No negative state was found to be stable in the gap.", "Counting from the valence-band top, the study from r²SCAN+rVV10's energies, in the same gap, has (+2/+1) shallow, about 0.012 eV from the conduction-band bottom by a hydrogen-like model; (+1/0) shallow, under 0.01 eV from the conduction-band bottom by a hydrogen-like model.", "At a charge of +2, it has 4 As at 2.58 to 2.61 Å and 2 In at 3.12 to 3.15 Å.", "The defect's own relaxation in HSE06 gained 0.00 eV at +2, 0.00 eV at +1, 0.01 eV at 0, 0.01 eV at −1 and 0.00 eV at −2.", "A shallow level's depth isn't the hybrid's own, since the model takes the mass and permittivity that the study in r²SCAN used."], "on DD-RSH-CAM": ["Our DFT code then relaxed the perfect cell and five of the defect's structures in DD-RSH-CAM, on the same lattice but without dispersion forces. The perfect cell's atoms hardly moved. The valence-band top is the perfect cell's highest level, moved by DD-RSH-CAM's step from its k-point to the true top, and the gap of 0.5 eV is DD-RSH-CAM's by our DFT code. DD-RSH-CAM's share of exact exchange falls from 100% at short range to 8% at long range, which is the inverse of the crystal's electronic permittivity, and is half way between at 0.4 Å.", "At each structure's end our DFT code searched for a lower electronic state, with the net spin free. The atoms were held in that search, so it can miss a state that is lower only once they have moved. For the states that count it found none more than 0.03 eV lower.", "With r²SCAN+rVV10, VASP also relaxed the states that are stable or nearly so in a larger supercell, of 128 atoms whose images lie 17.2 Å apart, and corrected them likewise. That changed their energies by −0.03 eV at +2 and +0.02 eV at +1. In that cell they and the perfect crystal were last relaxed with four k-points in place of one, which by itself changed their energies by up to 0.01 eV. DD-RSH-CAM wasn't run in that cell, and its energies at those charges are given the same changes. Any other charge takes the change of the nearest one that was repeated.", "As the Fermi level rises through the gap, the defect's charge goes from +2 to +1, then 0. (+2/+1) is shallow: no deeper state of its electron was found, and a hydrogen-like model with a calculated band mass of 0.046 free-electron masses binds it by roughly 0.012 eV. (+1/0) is shallow: no deeper state of its electron was found, and a hydrogen-like model with a calculated band mass of 0.046 free-electron masses binds it by under 0.01 eV. No negative state was found to be stable in the gap.", "Counting from the valence-band top, the study from r²SCAN+rVV10's energies, in HSE06's gap of 0.4 eV, has (+2/+1) shallow, about 0.012 eV from the conduction-band bottom by a hydrogen-like model; (+1/0) shallow, under 0.01 eV from the conduction-band bottom by a hydrogen-like model.", "At a charge of +2, it has 4 As at 2.60 to 2.62 Å and 4 In at 3.13 to 3.17 Å.", "The defect's own relaxation in DD-RSH-CAM gained 0.01 eV at +2, 0.01 eV at +1, 0.01 eV at 0, 0.01 eV at −1 and 0.01 eV at −2.", "A shallow level's depth isn't the hybrid's own, since the model takes the mass and permittivity that the study in r²SCAN used."]}, "run_times": ["HSE06 single point, with a search for lower states, in our DFT code (54 atoms): 202 s on 8 vCPUs (AMD EPYC).", "HSE06 relaxation, with a search for lower states, in our DFT code, 6 runs (54 to 55 atoms): 110 to 554 s each on 8 vCPUs (AMD EPYC).", "HSE06 band edges of the host in our DFT code (2 atoms): 5 s on 16 vCPUs (AMD EPYC).", "DD-RSH-CAM single point, with a search for lower states, in our DFT code (54 atoms): 654 s on 8 vCPUs (Intel Xeon).", "DD-RSH-CAM relaxation, with a search for lower states, in our DFT code, 6 runs (54 to 55 atoms): 127 to 711 s each on 8 vCPUs (AMD EPYC).", "DD-RSH-CAM band edges of the host in our DFT code (2 atoms): 8 s on 16 vCPUs (AMD EPYC).", "HSE06 single point of a reference in our DFT code (2 atoms): 15 s on 8 vCPUs (AMD EPYC).", "r²SCAN+rVV10 single point, with a search for lower states, in our DFT code, 2 runs (54 to 55 atoms): 60 to 123 s each on 8 vCPUs (AMD EPYC, Intel Xeon).", "r²SCAN+rVV10 single point of a reference in our DFT code (2 atoms): 4 s on 8 vCPUs (AMD EPYC)."]}